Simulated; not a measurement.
{"formula": "Cu2InGaTe4", "space_group": "I-42m", "property": "shifts of the vibrations at Γ with pressure", "method": {"name": "harmonic modes at Γ, from force constants by displacements in r²SCAN+rVV10, in cells with 1% less and more volume, with the shape and atoms relaxed", "program": "The DFT code, with our own scripts for the modes and their slopes", "known_error": "In our tests on 14 insulators without moments, half of 62 measured slopes, all under 10 cm⁻¹ per GPa, were met within 0.4, and nine in ten within 1.1."}, "notes": ["A Grüneisen parameter is −d ln ν/d ln V, and a slope is that times the frequency over the bulk modulus, both at zero pressure and 0 K.", "Under 50 cm⁻¹ neither a Grüneisen parameter nor a slope counts as a value, since a small error in the forces can change them much.", "In our tests, two codes' Grüneisen parameters differed by up to 0.15 for lines above 170 cm⁻¹, and mostly by up to 0.4 for those from 90 to 150, and none under 90 was compared. For a line near 90 cm⁻¹ that pressure softens fast, they were −5.9 and −4.4.", "Polar modes are taken at their transverse frequencies.", "The values leave out spin–orbit coupling.", "The remaining notes are on the crystal's structure and ground state.", "The ground state's two gaps alone don't show whether spin–orbit coupling has inverted the bands.", "r²SCAN+rVV10 puts Cu's and Ag's filled d levels too high, so such a compound's gap is typically 0.6 to 1.1 eV too narrow, and can close.", "With spin–orbit coupling a gap in r²SCAN+rVV10 is usually too narrow, unless the bands are inverted, so it needn't be nearer the real one than the gap without."], "structure": {"cell": {"a": 6.108, "c": 12.145}, "sites": [["Cu", "4d", 0, 0.5, 0.25], ["In", "2a", 0, 0, 0], ["Ga", "2b", 0, 0, 0.5], ["Te", "8i", 0.2376, 0.2376, 0.3631]], "relaxed_in": "r²SCAN+rVV10", "starting_structure": "a calculated one from the Alexandria database"}, "values": {"highest_mode_slope_cm-1_per_GPa": 6.1, "highest_mode_gruneisen_parameter": 1.54, "least_gruneisen_parameter_of_modes_from_50_cm-1": -0.3, "modes": [{"frequency_cm-1": 49, "symmetry": "E", "allowed_in": "Raman and infrared", "gruneisen_parameter": null, "slope_cm-1_per_GPa": null, "kinetic_energy_and_motion": "Te 51%, Cu 22%, In 22%"}, {"frequency_cm-1": 66, "symmetry": "B1", "allowed_in": "Raman", "gruneisen_parameter": -0.1, "slope_cm-1_per_GPa": -0.1, "kinetic_energy_and_motion": "Cu 59%, Te 41%"}, {"frequency_cm-1": 68, "symmetry": "B2", "allowed_in": "Raman and infrared", "gruneisen_parameter": -0.1, "slope_cm-1_per_GPa": -0.1, "kinetic_energy_and_motion": "Te 44%, In 36%, Ga 19%"}, {"frequency_cm-1": 76, "symmetry": "E", "allowed_in": "Raman and infrared", "gruneisen_parameter": -0.3, "slope_cm-1_per_GPa": -0.5, "kinetic_energy_and_motion": "Te 56%, Cu 19%, Ga 16%"}, {"frequency_cm-1": 132, "symmetry": "A1", "allowed_in": "Raman", "gruneisen_parameter": 1.4, "slope_cm-1_per_GPa": 3.5, "kinetic_energy_and_motion": "Te 100%"}, {"frequency_cm-1": 136, "symmetry": "A2", "allowed_in": "neither Raman nor infrared", "gruneisen_parameter": 1.7, "slope_cm-1_per_GPa": 4.2, "kinetic_energy_and_motion": "Te 100%"}, {"frequency_cm-1": 143, "symmetry": "B2", "allowed_in": "Raman and infrared", "gruneisen_parameter": 2.2, "slope_cm-1_per_GPa": 5.6, "kinetic_energy_and_motion": "Cu 84%; stretches Cu–Te"}, {"frequency_cm-1": 146, "symmetry": "A1", "allowed_in": "Raman", "gruneisen_parameter": 1.6, "slope_cm-1_per_GPa": 4.1, "kinetic_energy_and_motion": "Te 100%"}, {"frequency_cm-1": 148, "symmetry": "E", "allowed_in": "Raman and infrared", "gruneisen_parameter": 1.9, "slope_cm-1_per_GPa": 5.2, "kinetic_energy_and_motion": "Cu 66%, In 21%; stretches Cu–Te"}, {"frequency_cm-1": 169, "symmetry": "E", "allowed_in": "Raman and infrared", "gruneisen_parameter": 1.9, "slope_cm-1_per_GPa": 5.7, "kinetic_energy_and_motion": "Te 49%, In 34%, Cu 16%"}, {"frequency_cm-1": 172, "symmetry": "B1", "allowed_in": "Raman", "gruneisen_parameter": 2.36, "slope_cm-1_per_GPa": 7.4, "kinetic_energy_and_motion": "Te 59%, Cu 41%; stretches Cu–Te"}, {"frequency_cm-1": 174, "symmetry": "E", "allowed_in": "Raman and infrared", "gruneisen_parameter": 2.55, "slope_cm-1_per_GPa": 8.1, "kinetic_energy_and_motion": "Cu 60%, Te 40%; stretches Cu–Te"}, {"frequency_cm-1": 181, "symmetry": "B2", "allowed_in": "Raman and infrared", "gruneisen_parameter": 1.5, "slope_cm-1_per_GPa": 4.9, "kinetic_energy_and_motion": "Te 54%, In 45%"}, {"frequency_cm-1": 192, "symmetry": "E", "allowed_in": "Raman and infrared", "gruneisen_parameter": 1.72, "slope_cm-1_per_GPa": 6.0, "kinetic_energy_and_motion": "Ga 62%, Te 35%; stretches Ga–Te"}, {"frequency_cm-1": 219, "symmetry": "B2", "allowed_in": "Raman and infrared", "gruneisen_parameter": 1.54, "slope_cm-1_per_GPa": 6.1, "kinetic_energy_and_motion": "Ga 70%, Te 27%; stretches Ga–Te"}], "bulk_modulus_GPa": 55, "percent_change_of_axes_for_1_percent_of_volume": {"a": 0.34, "c": 0.33}}, "ground_state": {"method": "r²SCAN+rVV10", "program": "dft", "energy_above_hull_meV_per_atom": 4, "magnetic_order": "none"}, "notes_on_the_results": {"notes": ["A separate calculation of its harmonic spectrum, by frozen waves, found no imaginary mode at its own wavevectors."]}, "run_times": {"this_property": ["r²SCAN+rVV10 relaxation in a fixed cell, 5 runs (8 atoms, 200 k-points): from 7 s (1 step) to 13 s (3 steps) on 16 vCPUs (AMD EPYC), summing to 50 s.", "r²SCAN+rVV10 finite-difference Γ-point phonons with their ground state, 4 runs (8 atoms): from 69 s (200 k-points) to 4.1 min (800 k-points) on 16 vCPUs (AMD EPYC), summing to 13 min.", "Together these used 3.6 vCPU-hours."]}}